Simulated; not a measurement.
{"formula": "Pb4BiO4(PO4)", "space_group": "P-1", "property": "band gap under pressure", "method": {"name": "r²SCAN+rVV10, from cells of slightly less and more volume with the shape and atoms relaxed, at 0 K", "program": "dft", "known_error": "In our tests of r²SCAN on nine mostly stiff crystals without moments, the gap's dE/d ln V was on average 1.0 eV from the measured one and its dE/dP 7 meV per GPa, though a soft crystal's error per GPa can be many times that."}, "notes": ["Its molecules, chains or layers are only weakly bound to one another, so the modulus, and any slope per GPa, is rough.", "The slopes leave out spin–orbit coupling, which can change them.", "The remaining notes are on the crystal's structure and ground state.", "Without spin–orbit coupling, a wide gap in r²SCAN+rVV10 of an oxide of Bi is typically within about 10% of the measured edge of absorption.", "With spin–orbit coupling a gap in r²SCAN+rVV10 is usually too narrow, so it needn't be nearer the real one than the gap without."], "structure": {"cell": {"a": 6.279, "b": 7.259, "c": 10.778, "alpha": 99.48, "beta": 106.76, "gamma": 90.07}, "sites": [["Pb", "2i", 0.2197, 0.0548, 0.1995], ["Pb", "2i", 0.2229, 0.544, 0.1976], ["Pb", "2i", 0.2652, 0.3817, 0.5265], ["Pb", "2i", 0.2666, 0.8787, 0.5277], ["Bi", "2i", 0.3214, 0.7254, 0.9001], ["P", "2i", 0.2531, 0.2031, 0.8088], ["O", "2i", -0.0092, 0.817, 0.2793], ["O", "2i", 0.0076, 0.3088, 0.2341], ["O", "2i", 0.2936, 0.0529, 0.8988], ["O", "2i", 0.2975, 0.3973, 0.899], ["O", "2i", 0.3491, 0.1039, 0.4173], ["O", "2i", 0.3592, 0.6031, 0.4134], ["O", "2i", 0.4138, 0.1811, 0.7231], ["O", "2i", 0.4977, 0.6924, 0.7634]], "relaxed_in": "r²SCAN+rVV10", "starting_structure": "a measured one from the Crystallography Open Database"}, "values": {"gap_slope_with_pressure_meV_per_GPa": -33.4, "gap_slope_with_log_volume_eV": 1.68, "least_direct_gap_slope_with_log_volume_eV": 1.83, "hydrostatic_bulk_modulus_GPa": 50.2}, "ground_state": {"method": "r²SCAN+rVV10", "program": "dft", "energy_above_hull_meV_per_atom": 0, "band_gap_eV": 2.93, "band_gap_with_spin_orbit_eV": 2.78, "magnetic_order": "none"}, "notes_on_the_results": {"notes": ["With 2% less and more volume (steps of 0.02 in ln V), and the shape and atoms relaxed, the pressure changes by +1.09 and −0.92 GPa, which is a bulk modulus of 50.2 GPa. Each 1% of volume changes a by 0.31%, b by 0.11% and c by 0.62%, and the angles too.", "The r²SCAN+rVV10 gap changes by −32 meV when squeezed and by +35 meV when stretched, so dE/d ln V is 1.68 eV and dE/dP is −33.4 meV per GPa.", "The least direct gap changes by −35 meV when squeezed and by +39 meV when stretched, so its dE/d ln V is 1.83 eV and its dE/dP is −36.5 meV per GPa."]}, "run_times": {"this_property": ["r²SCAN+rVV10 relaxation in a fixed cell, 9 runs (28 atoms, 96 k-points): from 28 s (1 step) to 99 s (7 steps) on 16 vCPUs, summing to 10 min.", "r²SCAN+rVV10 single point with band energies, 3 runs (28 atoms, 24 k-points): from 18 s (bands at 58 k-points) to 20 s (bands at 54 k-points) on 16 vCPUs, summing to 57 s.", "Together these used 3.0 vCPU-hours."]}}